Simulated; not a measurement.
{"molecule": "MnOBr", "what": "How bromooxomanganese ionises, takes up an electron and breaks into ions, in the gas", "formula": "BrMnO", "about": "Each species is calculated as one molecule in vacuum, in its lowest form found. Molecules are chosen to fill series, and some have never been made.", "series": ["The ions of MOBr, in the gas", "The ions of Mn(O)X, in the gas", "The ions of MnOBrₙ, in the gas", "Ions by the loss of O from MOBr, in the gas", "Ions by the loss of O from Mn(O)X, in the gas", "Ions by the loss of O from MnOBrₙ, in the gas", "Ions by the loss of Br from MOBr, in the gas", "Ions by the loss of X from Mn(O)X, in the gas"], "method": {"program": "PySCF 2.15.1, with density fitting. Our own code converges most of its orbitals, by direct minimisation, moves the atoms, and does some of its sums in a faster order.", "structures": "Relaxed in ωB97X-D3(BJ) and def2-TZVP (def2-SVP on C and H past 12 atoms), with core potentials beyond Kr, and with diffuse s and p functions for an anion. Differences of its forces gave the harmonic vibrations. Hirshfeld's charges and spins rest on spherical, spin-restricted Hartree–Fock atoms in their ground configurations, with fractional fillings.", "search": "A neutral's shapes, conformers and spins were searched with the learned potential OrbMol-v2, and then with DFT. Each ion was relaxed in its likely spins, first in def2-SVP, from the neutral's structure, from forms that the potential proposed and, with up to 8 atoms, from stretched and bent ones. It's the lowest form that any start reached, even if its bonds changed. Other isomers weren't searched for, and may lie lower.", "energies": "Differences of single points on those structures, with all electrons and scalar relativity (X2C), in x2c-TZVPPall with diffuse s, p and d functions (on H, x2c-TZVPall with a diffuse s). Each electronic state is the lowest found in ωB97X-D3(BJ), and the other methods start from it. Open shells are unrestricted, and so is a singlet where that was found to lower it. The main method is ωB97M-V, whose VV10 term is added after convergence, and B2GP-PLYP is a double hybrid. Each species has the spin that is lowest in ωB97M-V, unless all three other functionals put another lower. PBE0, and r²SCAN more so, tend to spread a hole or an extra electron too widely, which makes such ions too stable. An anion counts only if it holds its electron, in ωB97M-V and at its own structure, since the energy of one that doesn't depends on the basis.", "CCSD(T)": "On BHandHLYP's determinant of the same state, in x2c-QZVPPall with diffuse s to f functions (on H, x2c-TZVPPall with diffuse s and p). The empty orbitals are cut to the natural ones with fillings over about 10⁻⁴, and MP2 adds the rest. The valence is correlated, with the outer core of groups 1 to 12 and the filled d shell of groups 13 and 14. It isn't extrapolated to a complete basis.", "shared_terms": "Every method's value includes the same spin–orbit shift, from two-component X2C with Boettger's screening, in a split-valence basis, with 30% exact and 70% non-collinear Slater exchange, whose spin part is scaled where a transition metal's spin would otherwise change. In tests that scaling itself lowered a state by up to 0.14 eV (2% of an ionisation energy), and which states had it isn't recorded. The shift can also miss much of a degenerate level's lowering, which matters most in small radicals of heavy metals. Adiabatic values and thresholds are for 0 K, with the same unscaled zero-point energies. Vertical ones have none. An affinity is positive where the anion lies below the neutral.", "neutrals_whose_search_was_refined_in_PBE0-D3(BJ)_in_dft": ["MnBr"]}, "checks_against_measurements": ["On 24 measured vertical ionisation energies of transition metals' compounds (d⁰ and d¹⁰ halides and oxides, metallocenes and two carbonyls), ωB97M-V is off by a mean of 0.22 eV (2.3%), which passes the limit of 5% that was set beforehand, as do its trends. It had no case like this one, so this counts as unchecked.", "On 23 measured adiabatic ionisation energies of transition metals' compounds (small oxides, carbonyls, Cp compounds and three monofluorides), ωB97M-V is off by a mean of 0.22 eV (2.9%), which passes the limit of 5% that was set beforehand, as do its trends. It had no case like this one, so this counts as unchecked.", "On 36 measured adiabatic electron affinities of transition metals' compounds (mostly oxides and carbonyls, with only two halides), ωB97M-V is off by a mean of 0.20 eV (9.8%), which passes the limit of 12% that was set beforehand, as do its trends. It had no case like this one, so this counts as unchecked.", "On 14 measured vertical detachment energies (two thirds of them of metal halides' closed-shell anions), ωB97M-V is off by a mean of 0.13 eV (2.7%), but that is too few to judge. It gave no value for 1 more. Its mean signed error is -2.0%, and its largest is 0.22 eV. Its differences between related molecules are 17% off, and 5 of the 5 that are clearly not zero have the right sign. The other methods' mean errors are PBE0-D3(BJ) 11.1% on 14, r²SCAN-D4 15.0% on 14, B2GP-PLYP-D3(BJ) 5.4% on 14, CCSD(T) 1.2% on 14.", "On 16 measured thresholds of dissociative ionisation (of halomethanes, three hydrides and three carbonyls), ωB97M-V is off by a mean of 0.25 eV (2.1%), which passes the limit of 3% that was set beforehand, as do its trends. It had no case like this one, so this counts as unchecked.", "Vertical affinities and the other thresholds have no check of their own."], "check_of_the_search": "120 of these molecules, of up to 25 atoms, were drawn at random and calculated again from other starts, with twice the search. Of 63 main-group ones, 59 kept their ionisation energies and adiabatic affinity within 0.05 eV (about 0.5% of an ionisation energy), and in 1 a value changed by over 0.2 eV or only one search found the ion. Of 57 with a transition metal, 54 kept their ionisation energies and adiabatic affinity within 0.05 eV (about 0.5% of an ionisation energy), and in none a value changed by over 0.2 eV or only one search found the ion.", "check_in_a_second_code": "Psi4 1.11 repeated ωB97M-V's single points for 56 small molecules drawn at random, from its own first guess and with no search for the electronic state. Of 99 adiabatic ionisation energies and affinities, 88 agree within 0.02 eV (about 0.2% of an ionisation energy, or 1% of an affinity), and 9 differ by over 0.1 eV. In 8 of those Psi4's total energies are the higher, as they would be if it stopped in a higher state. The median difference is 0.3 meV. ", "doubts": ["Some of these results are doubtful; see the notes after them."], "ionisation": {"vertical_ionisation_energy": {"eV": {"ωB97M-V": 10.36, "PBE0-D3(BJ)": 10.04, "r²SCAN-D4": 9.74, "B2GP-PLYP-D3(BJ)": 10.43, "CCSD(T)": 10.35}, "agreement": "They agree on its sign, and span 0.69 eV (7% of ωB97M-V's).", "of_which_eV": {"spin–orbit": -0.05}}, "adiabatic_ionisation_energy": {"the_ion_is": "rearranged", "eV": {"ωB97M-V": 9.49, "PBE0-D3(BJ)": 9.55, "r²SCAN-D4": 9.72, "B2GP-PLYP-D3(BJ)": 9.42, "CCSD(T)": 9.5}, "agreement": "They agree on its sign, and span 0.30 eV (3% of ωB97M-V's).", "of_which_eV": {"zero-point": 0.02, "spin–orbit": -0.01}}, "the_ion's_relaxation_from_the_neutral's_structure_in_ωB97M-V_eV": -0.94, "the_orbital_that_is_emptied_in_ωB97M-V": {"percent_on": {"Br 4p": 69, "O 2p": 18, "Mn 3d": 12}, "rms_radius_Å": 2.0, "without_that_electron_it_is_a": "quartet"}, "notes": ["MnOBr⁺ has 1 new O–Br contact at a bonding distance (1.83 Å).", "A spectrum is unlikely to show the adiabatic value, since that form is so unlike the neutral, and a barrier may lie between them.", "In the search's def2-SVP, the lowest form with the neutral's bonds is a quartet 0.6 eV higher, which may not be a minimum."]}, "attachment": {"vertical_electron_affinity": {"eV": {"ωB97M-V": 2.53, "PBE0-D3(BJ)": 2.48, "r²SCAN-D4": 2.61, "B2GP-PLYP-D3(BJ)": 2.76, "CCSD(T)": 2.7}, "agreement": "They agree on its sign, and span 0.28 eV (11% of ωB97M-V's).", "of_which_eV": {"spin–orbit": 0.0}}, "adiabatic_electron_affinity": {"eV": {"ωB97M-V": 2.68, "PBE0-D3(BJ)": 2.66, "r²SCAN-D4": 2.8, "B2GP-PLYP-D3(BJ)": 2.89, "CCSD(T)": 2.84}, "agreement": "They agree on its sign, and span 0.23 eV (9% of ωB97M-V's).", "of_which_eV": {"zero-point": -0.01, "spin–orbit": 0.0}}, "anion's_vertical_detachment_energy": {"eV": {"ωB97M-V": 2.85, "PBE0-D3(BJ)": 2.81, "r²SCAN-D4": 2.88, "B2GP-PLYP-D3(BJ)": 3.11, "CCSD(T)": 2.97}, "agreement": "They agree on its sign, and span 0.30 eV (11% of ωB97M-V's).", "of_which_eV": {"spin–orbit": 0.0}}, "the_ion's_relaxation_from_the_neutral's_structure_in_ωB97M-V_eV": -0.17, "the_extra_electron's_orbital_in_the_relaxed_anion_in_ωB97M-V": {"percent_on": {"O 2p": 82, "Mn 3d": 10, "beyond the free atoms' filled and partly filled shells": 7}, "rms_radius_Å": 1.4, "without_that_electron_it_is_a": "quintet"}}, "breaking": {"a_threshold_is": "The least energy that an electron has to bring, for two parts at rest in their lowest forms. An ion can appear later than that, since no barrier or rate of breaking is calculated, and attachment happens only at the molecule's resonances, which aren't calculated either. A negative threshold means that the step gives out energy. To break a bond into neutrals or an ion pair, an electron usually has to excite the molecule first, which can take several eV more than the energy given. Only the breaks that are listed were calculated, and another, such as one within a ligand or the loss of H2 or HX, may need less.", "breaks": [{"parts": [{"species": "MnBr", "name": "manganese monobromide", "spins": {"MnBr": "septet", "MnBr⁺": "sextet", "MnBr⁻": "sextet"}, "in_ωB97M-V_eV": {"adiabatic ionisation energy": 7.66, "adiabatic electron affinity": 1.62}}, {"species": "O", "name": "oxygen atom", "spins": {"O": "triplet", "O⁺": "quartet", "O⁻": "doublet"}, "in_ωB97M-V_eV": {"adiabatic ionisation energy": 13.79, "adiabatic electron affinity": 1.47}}], "thresholds": [{"bond dissociation energy at 0 K": "MnOBr → MnBr + O", "eV": {"ωB97M-V": 4.04, "PBE0-D3(BJ)": 3.92, "r²SCAN-D4": 4.25, "B2GP-PLYP-D3(BJ)": 3.76, "CCSD(T)": 3.94}, "agreement": "They agree on its sign, and span 0.49 eV (12% of ωB97M-V's).", "of_which_eV": {"zero-point": -0.05, "spin–orbit": 0.0}}, {"dissociative ionisation": "e⁻ + MnOBr → MnBr⁺ + O + 2 e⁻", "eV": {"ωB97M-V": 11.7, "PBE0-D3(BJ)": 11.68, "r²SCAN-D4": 12.06, "B2GP-PLYP-D3(BJ)": 11.5, "CCSD(T)": 11.74}, "agreement": "They agree on its sign, and span 0.56 eV (5% of ωB97M-V's).", "of_which_eV": {"zero-point": -0.04, "spin–orbit": 0.0}, "dissociation_energy_of_MnOBr⁺_into_these_in_ωB97M-V_eV": 2.22}, {"dissociative ionisation": "e⁻ + MnOBr → MnBr + O⁺ + 2 e⁻", "eV": {"ωB97M-V": 17.82, "PBE0-D3(BJ)": 17.75, "r²SCAN-D4": 17.94, "B2GP-PLYP-D3(BJ)": 17.41, "CCSD(T)": 17.44}, "agreement": "They agree on its sign, and span 0.53 eV (3% of ωB97M-V's).", "of_which_eV": {"zero-point": -0.05, "spin–orbit": 0.0}, "dissociation_energy_of_MnOBr⁺_into_these_in_ωB97M-V_eV": 8.34}, {"dissociative attachment": "e⁻ + MnOBr → MnBr⁻ + O", "eV": {"ωB97M-V": 2.42, "PBE0-D3(BJ)": 2.65, "r²SCAN-D4": 3.08, "B2GP-PLYP-D3(BJ)": 2.32, "CCSD(T)": 2.45}, "agreement": "They agree on its sign, and span 0.76 eV (31% of ωB97M-V's).", "of_which_eV": {"zero-point": -0.06, "spin–orbit": 0.0}, "dissociation_energy_of_MnOBr⁻_into_these_in_ωB97M-V_eV": 5.1}, {"dissociative attachment": "e⁻ + MnOBr → MnBr + O⁻", "eV": {"ωB97M-V": 2.57, "PBE0-D3(BJ)": 2.56, "r²SCAN-D4": 2.76, "B2GP-PLYP-D3(BJ)": 2.38, "CCSD(T)": 2.55}, "agreement": "They agree on its sign, and span 0.38 eV (15% of ωB97M-V's).", "of_which_eV": {"zero-point": -0.05, "spin–orbit": 0.0}, "dissociation_energy_of_MnOBr⁻_into_these_in_ωB97M-V_eV": 5.25}, {"ion pair": "e⁻ + MnOBr → MnBr⁺ + O⁻ + e⁻", "eV": {"ωB97M-V": 10.23, "PBE0-D3(BJ)": 10.31, "r²SCAN-D4": 10.57, "B2GP-PLYP-D3(BJ)": 10.13, "CCSD(T)": 10.35}, "agreement": "They agree on its sign, and span 0.44 eV (4% of ωB97M-V's).", "of_which_eV": {"zero-point": -0.04, "spin–orbit": -0.01}}]}, {"parts": [{"species": "MnO", "name": "manganese monoxide", "spins": {"MnO": "sextet", "MnO⁺": "quintet", "MnO⁻": "quintet"}, "in_ωB97M-V_eV": {"adiabatic ionisation energy": 8.49, "adiabatic electron affinity": 1.48}}, {"species": "Br", "name": "bromine atom", "spins": {"Br": "doublet", "Br⁺": "triplet", "Br⁻": "singlet"}, "in_ωB97M-V_eV": {"adiabatic ionisation energy": 11.71, "adiabatic electron affinity": 3.23}}], "thresholds": [{"bond dissociation energy at 0 K": "MnOBr → MnO + Br", "eV": {"ωB97M-V": 3.2, "PBE0-D3(BJ)": 3.14, "r²SCAN-D4": 2.95, "B2GP-PLYP-D3(BJ)": 3.39, "CCSD(T)": 3.11}, "agreement": "They agree on its sign, and span 0.44 eV (14% of ωB97M-V's).", "of_which_eV": {"zero-point": -0.01, "spin–orbit": -0.15}}, {"dissociative ionisation": "e⁻ + MnOBr → MnO⁺ + Br + 2 e⁻", "eV": {"ωB97M-V": 11.69, "PBE0-D3(BJ)": 11.77, "r²SCAN-D4": 11.91, "B2GP-PLYP-D3(BJ)": 11.72, "CCSD(T)": 11.77}, "agreement": "They agree on its sign, and span 0.22 eV (2% of ωB97M-V's).", "of_which_eV": {"zero-point": -0.03, "spin–orbit": -0.15}, "dissociation_energy_of_MnOBr⁺_into_these_in_ωB97M-V_eV": 2.2}, {"dissociative ionisation": "e⁻ + MnOBr → MnO + Br⁺ + 2 e⁻", "eV": {"ωB97M-V": 14.91, "PBE0-D3(BJ)": 14.89, "r²SCAN-D4": 14.76, "B2GP-PLYP-D3(BJ)": 15.06, "CCSD(T)": 14.79}, "agreement": "They agree on its sign, and span 0.30 eV (2% of ωB97M-V's).", "of_which_eV": {"zero-point": -0.01, "spin–orbit": -0.2}, "dissociation_energy_of_MnOBr⁺_into_these_in_ωB97M-V_eV": 5.43}, {"dissociative attachment": "e⁻ + MnOBr → MnO⁻ + Br", "eV": {"ωB97M-V": 1.72, "PBE0-D3(BJ)": 1.97, "r²SCAN-D4": 1.87, "B2GP-PLYP-D3(BJ)": 1.83, "CCSD(T)": 1.74}, "agreement": "They agree on its sign, and span 0.25 eV (15% of ωB97M-V's).", "of_which_eV": {"zero-point": -0.02, "spin–orbit": -0.15}, "dissociation_energy_of_MnOBr⁻_into_these_in_ωB97M-V_eV": 4.4}, {"dissociative attachment": "e⁻ + MnOBr → MnO + Br⁻", "eV": {"ωB97M-V": -0.03, "PBE0-D3(BJ)": -0.12, "r²SCAN-D4": -0.38, "B2GP-PLYP-D3(BJ)": 0.16, "CCSD(T)": -0.15}, "agreement": "They disagree on its sign, and span 0.54 eV.", "of_which_eV": {"zero-point": -0.01, "spin–orbit": 0.0}, "dissociation_energy_of_MnOBr⁻_into_these_in_ωB97M-V_eV": 2.65}, {"ion pair": "e⁻ + MnOBr → MnO⁺ + Br⁻ + e⁻", "eV": {"ωB97M-V": 8.46, "PBE0-D3(BJ)": 8.51, "r²SCAN-D4": 8.58, "B2GP-PLYP-D3(BJ)": 8.49, "CCSD(T)": 8.51}, "agreement": "They agree on its sign, and span 0.12 eV (1% of ωB97M-V's).", "of_which_eV": {"zero-point": -0.03, "spin–orbit": 0.0}}]}], "notes": ["In ωB97M-V the lowest dissociative ionisation here is e⁻ + MnOBr → MnO⁺ + Br + 2 e⁻, at 11.69 eV. Another is lower in PBE0-D3(BJ), B2GP-PLYP-D3(BJ) and CCSD(T).", "In ωB97M-V the lowest dissociative attachment here is e⁻ + MnOBr → MnO + Br⁻, at -0.03 eV. It's the lowest in the other methods too."]}, "structures": [{"species": "MnOBr", "spin": "quintet", "⟨S²⟩_in_ωB97M-V": 6.79, "spins_relaxed": ["singlet", "triplet", "quintet"], "starts_relaxed": {"by the learned potential": 22, "by DFT": 15}, "in_ωB97X-D3(BJ)": {"parts": [{"part": "Mn", "count": 1, "Hirshfeld_charge_e": 0.57, "Hirshfeld_spin": 4.59}, {"part": "O", "count": 1, "distances_Å": {"Mn–O": 1.779}, "Hirshfeld_charge_e": -0.3, "Hirshfeld_spin": -0.69}, {"part": "Br", "count": 1, "distances_Å": {"Mn–Br": 2.327}, "Hirshfeld_charge_e": -0.27, "Hirshfeld_spin": 0.1}], "angles_degrees": {"Br–Mn–O": [180]}, "zero_point_energy_eV": 0.066, "harmonic_wavenumbers_cm⁻¹": "76 101 295 600", "atoms_Å": "Mn 0.000 0.000 0.000; O 1.664 -0.154 0.609; Br -2.176 0.198 -0.800"}}, {"species": "MnOBr⁺", "spin": "sextet", "⟨S²⟩_in_ωB97M-V": 8.77, "spins_relaxed": ["doublet", "quartet", "sextet"], "starts_relaxed": {"by the learned potential": 54, "by DFT": 17}, "in_ωB97X-D3(BJ)": {"parts": [{"part": "Mn", "count": 1, "Hirshfeld_charge_e": 0.98, "Hirshfeld_spin": 4.67}, {"part": "O", "count": 1, "distances_Å": {"Mn–O": 1.831}, "Hirshfeld_charge_e": -0.25, "Hirshfeld_spin": 0.18}, {"part": "Br", "count": 1, "distances_Å": {"Mn–Br": 2.533}, "Hirshfeld_charge_e": 0.27, "Hirshfeld_spin": 0.14}], "angles_degrees": {"Br–Mn–O": [46]}, "zero_point_energy_eV": 0.09, "harmonic_wavenumbers_cm⁻¹": "171 624 651", "atoms_Å": "Mn 0.000 0.000 0.000; O -0.161 -1.814 -0.190; Br -1.104 -1.487 -1.727"}}, {"species": "MnOBr⁻", "spin": "sextet", "⟨S²⟩_in_ωB97M-V": 8.77, "spins_relaxed": ["doublet", "quartet", "sextet"], "starts_relaxed": {"by the learned potential": 26, "by DFT": 9}, "in_ωB97X-D3(BJ)": {"parts": [{"part": "Mn", "count": 1, "Hirshfeld_charge_e": 0.14, "Hirshfeld_spin": 4.65}, {"part": "O", "count": 1, "distances_Å": {"Mn–O": 1.694}, "Hirshfeld_charge_e": -0.67, "Hirshfeld_spin": 0.25}, {"part": "Br", "count": 1, "distances_Å": {"Mn–Br": 2.465}, "Hirshfeld_charge_e": -0.47, "Hirshfeld_spin": 0.1}], "angles_degrees": {"Br–Mn–O": [180]}, "zero_point_energy_eV": 0.079, "harmonic_wavenumbers_cm⁻¹": "108 110 231 830", "atoms_Å": "Mn 0.000 0.000 0.000; O 0.552 -1.553 0.394; Br -0.806 2.259 -0.569"}}], "notes_on_the_results": {"doubts": ["ωB97M-V is 0.38 eV from CCSD(T) for e⁻ + MnOBr → MnBr + O⁺ + 2 e⁻, so the main value is unsure.", "In ωB97M-V, MnOBr is a mixture of spins (⟨S²⟩ is 6.79, against 6.00 for a pure quintet), and no energy is corrected for that.", "In ωB97M-V, MnO⁺ is a mixture of spins (⟨S²⟩ is 6.81, against 6.00 for a pure quintet), and no energy is corrected for that.", "In the reference determinant of CCSD(T), MnO⁻ is a mixture of spins (⟨S²⟩ is 6.64, against 6.00 for a pure quintet), which makes CCSD(T) and B2GP-PLYP-D3(BJ) less sure.", "In ωB97M-V, MnOBr⁺ at the neutral's structure is a mixture of spins (⟨S²⟩ is 5.26, against 3.75 for a pure quartet), and no energy is corrected for that.", "In ωB97M-V, MnOBr at the anion's structure is a mixture of spins (⟨S²⟩ is 6.68, against 6.00 for a pure quintet), and no energy is corrected for that."]}, "run_times": ["search over shapes, conformers and spins, with the learned potential OrbMol-v2, 2 runs (2 to 3 atoms): 11 to 13 s each on 4 vCPUs (AMD EPYC).", "ωB97X-D3(BJ) relaxations of a neutral species, with its vibrations, and its single points in four functionals and with spin–orbit coupling, and its ions at that structure, its Hartree–Fock orbitals and its dipole in small fields, in PySCF, 5 runs (1 to 3 atoms): 18 to 848 s each on 4 vCPUs (AMD EPYC).", "CCSD(T) in a quadruple-zeta basis, in PySCF, 12 runs (2 to 3 atoms): 31 to 237 s each on 8 vCPUs (AMD EPYC, Intel Xeon).", "search over the ions' shapes, conformers and spins, with the learned potential OrbMol-v2 (3 atoms): 17 s on 4 vCPUs (AMD EPYC).", "ωB97X-D3(BJ) relaxations of a cation, with its vibrations, and its single points in four functionals and with spin–orbit coupling, in PySCF, 5 runs (1 to 3 atoms): 7 to 623 s each on 4 vCPUs (AMD EPYC).", "ωB97X-D3(BJ) relaxations of an anion, with its vibrations, and its single points in four functionals and with spin–orbit coupling, in PySCF, 5 runs (1 to 3 atoms): 10 to 400 s each on 4 vCPUs (AMD EPYC).", "CCSD(T) in a quadruple-zeta basis, in PySCF, 6 runs (1 atoms): 5 to 16 s each on 4 vCPUs (AMD EPYC)."]}